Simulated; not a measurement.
{"material": "amorphous Al₆₀Ca₄₀ oxynitride with 32% N", "family": "silicate glasses and oxynitrides", "design": {"base": "Al", "second": "Ca", "second_percent": 40, "third": null, "third_percent": 0, "fourth": null, "fourth_percent": 0, "nitrogen": 32}, "nominal_atomic_percent": {"Al": 28.29, "Ca": 18.86, "N": 16.91, "O": 35.93}, "method": "One cell of this glass, which learned potentials quenched from the melt and DFT then relaxed. One cell's values scatter about the glass's. Springs kept the hot anions from pairing. So fast a quench leaves more disorder than a real glass has, and the composition may really crystallise or unmix. VASP then calculated the cells in r²SCAN+rVV10 at one k-point, without spin. A cell counts as relaxed if no force is over 0.15 eV/Å. A learned potential proposes how the ions follow a strain or a field, and directions in which it slides are pinned. That can leave one cell's modulus a fifth too high. The moduli are Voigt's averages, an upper bound. Neighbours are counted within 1.32 times the cation's usual distance to its three nearest anions, and their means are over the cations. The mean bond length averages each kind of bond's median. The formation energy is from the elements' crystals and molecules, whose runs had their own cutoff and k-meshes, with no correction. The electrons' responses are plain r²SCAN's. The spectrum is of independent electrons on a finer mesh, with the empty bands raised by HSE06's shift. Tauc's line is fitted where α is 30,000 to 200,000 per cm, and no gap is given where it ends well below the cells' lowest transitions. The index is at 633 nm, from ε∞ in a finite field, with that spectrum's dispersion.", "check_against_measurements": {"summary": "Against measurements on dense films and bulk glasses of oxides and oxynitrides, this method's mean error, and its root-mean-square error in a change, were: density 1% low and 5% (45 cases); Young's modulus 18% low and 21% (29 cases); index 1% high and 3% (34 cases); dielectric constant κ 3% low and 37% (76 cases); Tauc gap 13% low and 23% (31 cases, and 1 with no value). Over amorphous materials of all sorts, they were 1% high and 2% for 50 bond lengths, and 1% high and 13% for 53 coordination numbers. No formation energy or thermal conductivity was compared.", "properties": {"density": {"bar": "met", "least_change_taken_as_resolved": "12%"}, "Young's modulus": {"bar": "missed, with an error in a change of 21% (23% among films), against a bar of 11% and 64% for predicting no change", "least_change_taken_as_resolved": "26%"}, "refractive index": {"bar": "missed, with an error in a change of 4.1% among films, against a bar of 3.5% and 19% for predicting no change", "least_change_taken_as_resolved": "7%"}, "dielectric constant κ": {"bar": "missed, with an error in a change of 37% (45% among films), against a bar of 15% and 90% for predicting no change", "least_change_taken_as_resolved": "45%"}, "Tauc gap": {"bar": "missed, with an error in a change of 23%, against a bar of 9% and 39% for predicting no change", "least_change_taken_as_resolved": "26%"}, "mean bond length": {"bar": "missed, with an error in a change of 2.7% among films, against a bar of 2% and 22% for predicting no change", "least_change_taken_as_resolved": "4%"}, "mean coordination number": {"bar": "missed, with an error in a change of 13% (15% among films), against a bar of 10% and 69% for predicting no change", "least_change_taken_as_resolved": "17%"}}}, "atoms_in_the_cell": {"Al": 29, "Ca": 19, "N": 17, "O": 37}, "density_g_per_cm3": 2.945, "youngs_modulus_gpa": 122.568, "mean_coordination": 4.75, "mean_bond_length_angstrom": 2.121, "formation_energy_ev_per_atom": -2.603, "bulk_modulus_gpa": 82.544, "shear_modulus_gpa": 48.929, "failures": [], "structure_from_the_learned_potential": {"cubic_cell_side_angstrom": 11.041, "positions_angstrom": {"Al": [[1.444, 0.347, 1.326], [10.848, 0.757, 6.044], [9.287, 10.456, 3.74], [7.215, 3.49, 10.812], [1.276, 3.574, 5.675], [8.451, 6.401, 10.393], [8.879, 2.651, 8.026], [4.19, 7.917, 10.352], [9.714, 7.21, 4.081], [3.931, 5.065, 5.195], [1.381, 6.505, 6.176], [3.793, 10.691, 9.774], [8.072, 8.383, 5.967], [2.315, 7.036, 0.798], [6.799, 8.158, 8.659], [10.993, 8.635, 6.287], [3.189, 2.156, 10.334], [0.662, 3.419, 8.023], [1.17, 9.488, 10.706], [1.499, 9.477, 7.996], [9.68, 8.744, 8.984], [5.807, 1.908, 8.557], [8.252, 5.672, 1.78], [4.072, 0.038, 3.47], [10.955, 2.107, 3.164], [6.703, 6.241, 4.571], [4.184, 4.875, 10.765], [3.321, 3.792, 7.998], [8.052, 1.906, 2.424]], "Ca": [[10.335, 7.88, 1.194], [1.149, 5.727, 3.154], [7.098, 8.889, 2.531], [1.449, 9.422, 3.628], [4.297, 6.862, 2.797], [5.708, 5.454, 8.247], [6.35, 3.164, 5.982], [10.67, 3.825, 0.495], [5.665, 3.481, 2.741], [6.062, 0.296, 0.589], [0.368, 0.983, 8.981], [9.096, 4.059, 4.411], [4.573, 8.268, 5.964], [1.279, 6.322, 9.279], [7.884, 10.676, 7.52], [2.903, 0.651, 6.339], [6.501, 0.455, 4.606], [2.742, 2.791, 2.743], [9.283, 5.922, 7.256]], "N": [[0.146, 9.783, 9.252], [0.698, 4.988, 7.006], [8.354, 6.733, 5.185], [4.709, 1.211, 9.814], [5.63, 5.342, 5.722], [6.888, 2.355, 1.139], [0.777, 3.546, 3.954], [0.839, 2.126, 6.676], [8.547, 4.764, 0.185], [2.108, 2.836, 9.019], [10.537, 0.638, 4.209], [2.317, 8.156, 10.325], [0.81, 10.251, 6.407], [0.551, 9.836, 1.299], [9.441, 8.463, 7.19], [4.086, 6.505, 0.547], [0.271, 7.376, 4.945]], "O": [[9.779, 5.986, 2.759], [1.322, 7.792, 7.425], [9.483, 8.747, 3.188], [7.464, 2.486, 9.167], [3.71, 4.747, 3.455], [6.251, 1.054, 7.036], [8.142, 9.97, 5.097], [2.295, 0.427, 10.717], [7.043, 5.334, 3.01], [6.633, 8.681, 6.965], [4.749, 9.569, 10.72], [5.149, 7.634, 8.905], [0.776, 1.955, 1.551], [8.045, 7.272, 0.928], [3.658, 10.075, 4.871], [3.472, 5.216, 9.067], [7.966, 9.286, 9.406], [2.981, 6.542, 5.457], [7.611, 6.56, 8.847], [4.49, 1.676, 4.078], [3.048, 10.273, 8.227], [2.612, 0.338, 2.605], [5.904, 7.757, 4.066], [8.477, 3.797, 6.76], [2.213, 7.586, 2.466], [3.045, 3.827, 6.16], [7.373, 2.475, 4.031], [4.998, 3.29, 7.837], [8.142, 0.116, 2.587], [5.825, 4.46, 10.341], [9.522, 2.875, 2.445], [5.487, 10.471, 2.665], [9.99, 7.198, 9.892], [9.506, 1.087, 7.372], [10.277, 3.152, 9.056], [0.991, 5.84, 0.665], [3.492, 3.388, 0.546]]}}, "structure_relaxed_by_dft": {"cubic_cell_side_angstrom": 11.02, "positions_angstrom": {"Al": [[1.425, 0.352, 1.33], [10.835, 0.759, 6.027], [9.273, 10.44, 3.722], [7.21, 3.485, 10.78], [1.27, 3.565, 5.678], [8.43, 6.394, 10.373], [8.859, 2.645, 8.002], [4.185, 7.9, 10.331], [9.697, 7.187, 4.071], [3.917, 5.045, 5.187], [1.378, 6.495, 6.17], [3.793, 10.667, 9.758], [8.047, 8.365, 5.947], [2.319, 7.026, 0.804], [6.778, 8.147, 8.644], [10.967, 8.62, 6.267], [3.187, 2.152, 10.331], [0.658, 3.418, 8.023], [1.166, 9.484, 10.683], [1.499, 9.467, 7.963], [9.665, 8.739, 8.966], [5.794, 1.897, 8.542], [8.24, 5.653, 1.773], [4.061, 0.03, 3.456], [10.927, 2.114, 3.157], [6.688, 6.226, 4.558], [4.188, 4.874, 10.75], [3.311, 3.784, 7.995], [8.031, 1.899, 2.415]], "Ca": [[10.322, 7.86, 1.2], [1.148, 5.713, 3.152], [7.092, 8.867, 2.525], [1.449, 9.404, 3.633], [4.282, 6.858, 2.814], [5.702, 5.442, 8.219], [6.318, 3.142, 5.959], [10.654, 3.822, 0.494], [5.638, 3.482, 2.704], [6.089, 0.276, 0.58], [0.372, 0.988, 8.96], [9.063, 4.047, 4.414], [4.558, 8.247, 5.973], [1.28, 6.307, 9.269], [7.871, 10.653, 7.491], [2.932, 0.656, 6.313], [6.479, 0.441, 4.595], [2.733, 2.778, 2.753], [9.279, 5.913, 7.25]], "N": [[0.151, 9.773, 9.223], [0.695, 4.979, 7.002], [8.337, 6.711, 5.174], [4.702, 1.209, 9.804], [5.617, 5.325, 5.706], [6.876, 2.347, 1.123], [0.764, 3.549, 3.957], [0.855, 2.115, 6.682], [8.538, 4.756, 0.175], [2.097, 2.842, 9.031], [10.518, 0.647, 4.198], [2.314, 8.145, 10.325], [0.818, 10.228, 6.373], [0.524, 9.826, 1.293], [9.415, 8.444, 7.171], [4.09, 6.497, 0.562], [0.271, 7.35, 4.936]], "O": [[9.763, 5.972, 2.749], [1.311, 7.778, 7.414], [9.476, 8.729, 3.19], [7.45, 2.475, 9.139], [3.695, 4.735, 3.449], [6.224, 1.04, 7.015], [8.128, 9.952, 5.078], [2.296, 0.416, 10.705], [7.031, 5.313, 3.007], [6.617, 8.667, 6.949], [4.763, 9.546, 10.69], [5.128, 7.614, 8.871], [0.781, 1.968, 1.556], [8.025, 7.26, 0.93], [3.665, 10.045, 4.858], [3.473, 5.214, 9.051], [7.948, 9.278, 9.387], [2.973, 6.527, 5.441], [7.596, 6.554, 8.823], [4.469, 1.67, 4.08], [3.045, 10.264, 8.207], [2.592, 0.333, 2.612], [5.902, 7.751, 4.072], [8.451, 3.794, 6.738], [2.201, 7.579, 2.471], [3.036, 3.822, 6.162], [7.345, 2.462, 4.018], [4.982, 3.274, 7.824], [8.124, 0.11, 2.569], [5.823, 4.454, 10.305], [9.495, 2.876, 2.44], [5.473, 10.451, 2.643], [9.971, 7.191, 9.871], [9.486, 1.089, 7.339], [10.245, 3.146, 9.038], [0.992, 5.829, 0.673], [3.516, 3.38, 0.565]]}}, "run_times": ["melt and quench on the learned potential PET-MAD-S 1.6 (with VASP's single points, to correct its pressure), 6 runs (97 to 102 atoms): 4,440 to 7,702 s each on 4 vCPUs (AMD EPYC).", "r²SCAN+rVV10 relaxation in VASP, 6 runs (97 to 102 atoms): 341 to 1,500 s each on 16 vCPUs (AMD EPYC, Intel Xeon).", "r²SCAN response to a field in VASP, 4 runs (97 to 102 atoms): 665 to 1,636 s each on 16 vCPUs (AMD EPYC, Intel Xeon).", "r²SCAN+rVV10 force constants in VASP, 4 runs (97 to 102 atoms): 429 to 651 s each on 16 vCPUs (AMD EPYC, Intel Xeon).", "r²SCAN+rVV10 elastic constants in VASP, 6 runs (97 to 102 atoms): 612 to 994 s each on 16 vCPUs (AMD EPYC, Intel Xeon).", "HSE06 levels in VASP, 4 runs (97 to 102 atoms): 125 to 236 s each on 16 vCPUs (AMD EPYC, Intel Xeon).", "r²SCAN optical spectrum in VASP, 4 runs (97 to 102 atoms): 575 to 719 s each on 16 vCPUs (AMD EPYC, Intel Xeon)."]}